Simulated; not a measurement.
{"formula": "HBO2", "space_group": "P2_1/c", "property": "relaxed structure and formation energy", "method": {"name": "r²SCAN+rVV10", "program": "dft", "known_error": "On molecular and organic crystals with hydrogen in our tests, none with a Hubbard U, it put 14 formation energies 0.1 eV per atom below their measured enthalpies, and made volumes 5% too small, on average. Its competing phases and elements may have used any of our builds. Put on one zero, their energies agreed within 0.13 meV per atom in nine of ten, but about one magnetic run in fifty ended in another state."}, "notes": ["A learned potential took the relaxation's first steps, and DFT finished it. No distortion of lower symmetry was looked for, except any that an order of spins or orbitals brings, so the crystal may be unstable against one.", "The hull is built from a list of measured and predicted phases of these elements, in the same method. Most of those were relaxed by a learned potential and then loosely by DFT, which in a few left the potential's cell as it was.", "The formation energy leaves out zero-point energy, which matters with so much hydrogen.", "A label such as H1 counts that element's sites, in the structure's order.", "The gap in r²SCAN+rVV10 is typically 20 to 30% too narrow, by our tests."], "values": {"formation_energy_eV_per_atom": -2.038, "energy_above_hull_meV_per_atom": 0, "cohesive_energy_eV_per_atom": 5.62, "band_gap_eV": 7.16, "gap_is_direct": false, "least_direct_gap_eV": 7.2, "density_g_per_cm3": 2.17, "volume_Å3_per_atom": 8.4, "magnetic_order": "none", "dimensions_of_bonding": 1, "is_polar": false, "nearest_neighbours_Å": {"H–O": 0.99, "B–O": 1.35}, "neighbours": {"H1, H2 and H3": "1 O at 0.99 to 1.00 Å, facing 1 O at 1.63 to 1.66 Å (O–H···O 168 to 173°)", "B1 and B3": "3 O at 1.35 to 1.38 Å", "B2": "4 O (1 at 1.43, 2 at 1.45 and 1 at 1.56 Å)", "O1": "1 H at 0.99 Å and 1 B at 1.37 Å", "O2, O4, O5 and O6": "2 B at 1.35 to 1.45 Å (120 to 132° apart)", "O3": "2 H at 1.00 Å (111° apart) and 1 B at 1.56 Å"}, "lowest_mixture_of_other_formulas": [{"formula": "H3BO3", "space_group": "P3_2", "share_of_atoms": 0.583, "formation_energy_eV_per_atom": -1.633, "structure_is_from": "the Materials Project"}, {"formula": "B2O3", "space_group": "Cmc2_1", "share_of_atoms": 0.417, "formation_energy_eV_per_atom": -2.582, "structure_is_from": "the Materials Project"}], "energy_above_that_mixture_meV_per_atom": -9}, "measured": ["Measured at an unlisted temperature: a = 6.773 Å, b = 8.842 Å, c = 7.127 Å and β = 93.21° (Demartin et al., The Canadian Mineralogist, 2011; COD 9016135). The relaxed volume is 5.4% smaller. In the measured cell, the relaxed fractional coordinates put every atom but H within 0.09 Å of its measured place, and every H within 0.18 Å. A measured place of H is often rough, above all where it was found with X-rays, which hardly see H and put it too near the atom that it is bonded to.", "The measured enthalpy of formation is −2.064 eV per atom, at 298 K, by solution calorimetry, taken here to be of the form with space group P2_1/c (Kilday and Prosen, Journal of Research of the National Bureau of Standards Section A: Physics and Chemistry, 1964).", "The measured melting point is 474 K (quoted by Wikipedia).", "A measured enthalpy of formation is usually for about 298 K, and from the elements in their standard states. It includes zero-point motion and the heat that the compound and its elements take up from 0 K, which a calculated formation energy leaves out.", "Measured: density 2.045 g/cm³ (monoclinic, single crystal).", "Measured: formation enthalpy -189.8 kcal/mol, or -2.058 eV/atom (II, monoclinic, single crystal, 298 K, solution calorimetry).", "Measured: formation enthalpy -189.8 kcal/mol (II, monoclinic, single crystal, 298 K, solution calorimetry).", "Measured: volume 8.88 Å³/atom (diffraction).", "Measured: volume 8.79 Å³/atom (183 K, diffraction).", "Measured: volume 8.87 Å³/atom (diffraction)."], "structure": {"cell": {"a": 6.716, "b": 8.848, "c": 6.809, "beta": 94.88}, "sites": [["H", "4e", 0.0672, 0.1327, 0.455], ["H", "4e", 0.1248, 0.1322, 0.0036], ["H", "4e", 0.3147, 0.0428, 0.9177], ["B", "4e", 0.1705, 0.6633, 0.9035], ["B", "4e", 0.3293, 0.0434, 0.2335], ["B", "4e", 0.4793, 0.7099, 0.7642], ["O", "4e", 0.0152, 0.7169, 1.0007], ["O", "4e", 0.183, 0.5132, 0.8604], ["O", "4e", 0.219, 0.0449, 0.0225], ["O", "4e", 0.3165, 0.7378, 0.3552], ["O", "4e", 0.3771, 0.1956, 0.2887], ["O", "4e", 0.497, 0.5587, 0.722]], "relaxed_in": "r²SCAN+rVV10", "before_relaxation": {"source": "a measured one from the Crystallography Open Database", "space_group": "P2_1/c", "cell": {"a": 6.773, "b": 8.842, "c": 7.127, "beta": 93.21}, "sites": [["H", "4e", 0.057, 0.136, 0.466], ["H", "4e", 0.15, 0.13, 0.012], ["H", "4e", 0.309, 0.048, 0.932], ["B", "4e", 0.1718, 0.6624, 0.9008], ["B", "4e", 0.3307, 0.0431, 0.2342], ["B", "4e", 0.4768, 0.7109, 0.7612], ["O", "4e", 0.0181, 0.7159, 0.9978], ["O", "4e", 0.1832, 0.5131, 0.8567], ["O", "4e", 0.2234, 0.0474, 0.0335], ["O", "4e", 0.3158, 0.7381, 0.3533], ["O", "4e", 0.3793, 0.1937, 0.2881], ["O", "4e", 0.4946, 0.5608, 0.7165]]}}, "notes_on_the_results": {"notes": ["Its volume ends 5% smaller than in the measured structure from which it began. The calculation leaves out thermal and zero-point expansion.", "Through its 3 O, B1 shares corners with 2 B (B–O–B 120 to 121°). Through its 4 O, B2 shares corners with 3 B (B–O–B 121 to 132°). Through its 3 O, B3 shares corners with 3 B (B–O–B 120 to 132°).", "The strongest bonds, judged by their lengths, form chains, and the shortest contact between those is H–O at 1.63 Å. Between atoms other than H it is O–O at 2.63 Å.", "The formation energy is relative to H₂ molecules, α-rhombohedral B and O₂ molecules.", "Another structure of this formula, a measured one (COD 2310648) in space group Pnma, made of separate H₃B₃O₆ molecules, lies 18 meV per atom above the crystal.", "The relaxed crystal is itself among the listed phases, one from the Materials Project, and the Materials Project or the COD lists a sample in its space group.", "No moments survive from a start with parallel spins.", "The band gap is indirect, from a point near k = (0.37, 0.21, −0.15) to Γ. The least direct gap lies at Γ. Here k is in the reciprocal axes of the conventional cell."]}, "run_times": {"relaxation_and_ground_state": ["The learned potential PET-MAD, first guess at the structure, which DFT may not use (48 atoms): 19 s on 4 vCPUs (Intel Xeon).", "r²SCAN+rVV10 single point (48 atoms, 24 k-points, spin-polarised): 14 s on 16 vCPUs (AMD EPYC).", "r²SCAN+rVV10 relaxation, 2 runs (48 atoms): 14 s (96 k-points, 2 steps) and 17 s (24 k-points, 10 steps) on 16 vCPUs (AMD EPYC).", "r²SCAN+rVV10 single point with band energies, 2 runs (48 atoms, 24 k-points): 9 s (bands at 22 k-points) and 18 s (bands at 69 k-points) on 16 vCPUs (AMD EPYC).", "Together these used 20 vCPU-minutes."]}}